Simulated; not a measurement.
{"fragment": "Ti(N(CH3)2)2", "formula": "TiC4H12N2", "face": "Al₃Ti(110)", "about": "Part of a network of reactions for the thermal atomic layer deposition of Al3Ti on itself. The slab was cut from the crystal at rev-vdW-DF2's lattice (a = 3.833, c = 8.610 Å), and is 8.1 Å thick, with its lowest 57% of atoms held and Al outermost. In rev-vdW-DF2 it had the lowest surface energy of 23 endings of 9 low-index faces that aren't polar, each in its smallest cell, at chemical potentials midway between those of the film's equilibria with its two neighbouring solids. In rev-vdW-DF2's tests of this slab with Cl, CO and an adatom, a finer k-mesh than the energies' moved an energy of adsorption by up to 0.03 eV (1.9%), a wider cell (where the site was the same) by 0.007 eV (0.5%), and more held layers by 0.07 eV (4.5%), where the percentages are of those energies' mean size.", "method": "Plane-wave PAW DFT. rev-vdW-DF2 made the structures and vibrations, from starts that learned potentials proposed, and r²SCAN+rVV10, optB88-vdW and RPBE are single points on those structures. optB88-vdW is close kin to rev-vdW-DF2, so their agreement shows little, and RPBE has no dispersion, so it binds large fragments too weakly. A star marks what is adsorbed. Each fragment is alone in its cell on a clean face, where a film that grows is crowded and rough. Energies are electronic, with no zero-point energy unless they say so. The slab is Al66Ti18, with its lowest 48 atoms held, in a cell of 1.40 nm² by 25 Å, with a dipole correction. Its k-mesh is 2×2 shifted for structures and 3×3 shifted for energies, which are extrapolated from a Gaussian smearing of 0.2 eV. Each energy had a search for lower electronic states. rev-vdW-DF2's also tested for a magnet, and the other methods have spin only where it found one. Free molecules and solids were relaxed in rev-vdW-DF2 too, in cells and meshes of their own, and each method has one cutoff for them and the slab. Atoms count as bonded within 1.22 times the sum of their covalent radii plus 0.1 Å, and hollows of different stacking aren't told apart. Wavenumbers are with the slab held still, so by the reduced mass the stretch of a bond to one of its atoms is too low, by up to about half where that atom is much the lighter.", "search": "The learned potential PET-MAD relaxed 112 starts, which were made by docking it at random sites. It then tried 96 changes to the lowest. Another learned potential relaxed 144 more starts. DFT relaxed 5 of the proposed structures.", "known_errors": ["Against 9 binding energies of H, O and small molecules on Ru, Rh and Ir, derived from measurements, the mean absolute error was 0.33 eV (29% of the mean size) in rev-vdW-DF2, 0.49 (43%) in r²SCAN+rVV10, 0.33 (29%) in optB88-vdW and 0.29 (25%) in RPBE. In rev-vdW-DF2, all of them were too strong. RPBE's error is mostly that of NH₃ and two alkanes, which it binds too weakly or not at all. In rev-vdW-DF2, 7 differences between them of over 0.2 eV (0.61 on average) were 25% off, and 100% had the right sign. So rev-vdW-DF2 missed our pass mark (0.2 eV and 25%, with differences under 50% off and 85% right in sign). Trends between faces are barely tested. No measured case had a halogen, a precursor or a large ligand, or was on Mo or a compound.", "In all 26 whole reactions that were checked against tabulated enthalpies (of metal halides, carbonyls and RuO₄), all four methods put the way from the gaseous precursor to the film too far uphill, by a mean 1.6 to 1.9 eV a molecule (47% to 57% of the mean size). Their spread doesn't show this error, and how it's shared among the steps is unknown.", "A random 75 early fragments were searched again, about three times as hard and from another seed. In rev-vdW-DF2 that found a state over 0.1 eV lower (3% of a mean formation energy) in 6 of them, by at most 0.8 eV. The larger ones among them had had about 50 to 65 starts on PET-MAD, where later ones have 112."], "formation_energy_eV": {"reaction": "Ti(solid) + 4 CH4(g) + 2 NH3(g) → Ti(N(CH3)2)2* + 5 H2(g)", "rev-vdW-DF2": 1.3, "r²SCAN+rVV10": 1.43, "optB88-vdW": 1.1, "RPBE": 3.24, "range": "2.14 eV, 121% of their mean size (0.33 eV without RPBE)", "signs": "agree"}, "in_rev-vdW-DF2": {"bonded": "Ti to 4 Al and 1 Ti; N to 1 Al (×2)", "bonds_to_the_slab_Å": {"Ti1–Ti(s)": [2.6], "Ti1–Al(s)": [2.83, 2.83, 2.85, 2.85], "N6–Al(s)": [2.02], "N15–Al(s)": [2.02]}, "own_bonds_Å": {"Ti1–N6": 2.1, "C2–N6": 1.48, "N6–C7": 1.48, "Ti1–N15": 2.1, "C11–N15": 1.48, "N15–C16": 1.48}, "bader_charge_e": -0.52, "bader_charges_e": {"Ti1": 1.05, "C2": 0.3, "N6": -1.35, "C7": 0.27, "C11": 0.27, "N15": -1.35, "C16": 0.3}, "work_function_eV": {"clean": 4.3, "with_it": 3.45}, "d_band_centre_of_the_bonded_atoms_when_clean_eV": 1.23, "moment_of_the_cell_μB": 0.68, "largest_move_of_a_slab_atom_Å": 0.17, "poses_and_their_eV_above_it_on_the_structures_mesh": [["Ti to 4 Al and 1 Ti; N to 1 Al (×2)", 0.0], ["Ti to 4 Al and 1 Ti; N to 1 Al", 0.21], ["Ti to 5 Al; N to 1 Al (×2)", 0.33], ["Ti to 5 Al; N to 1 Al (×2)", 0.36]], "structure_Å": "Ti1 0.00 0.00 1.27; C2 0.64 2.56 2.95; H3 -0.23 3.05 2.48; H4 0.30 2.11 3.91; H5 1.39 3.33 3.18; N6 1.20 1.53 2.06; C7 2.38 0.92 2.70; H8 3.18 1.67 2.86; H9 2.80 0.12 2.07; H10 2.12 0.50 3.69; C11 -2.39 -0.92 2.70; H12 -2.81 -0.12 2.07; H13 -2.12 -0.49 3.69; H14 -3.18 -1.68 2.87; N15 -1.21 -1.53 2.06; C16 -0.63 -2.55 2.95; H17 -0.30 -2.10 3.91; H18 0.23 -3.04 2.48; H19 -1.39 -3.33 3.19; Ti(s) 0.00 0.00 -1.34; Al(s) -1.42 -2.18 0.15; Al(s) 1.42 2.18 0.15; Al(s) 1.38 -2.13 -0.02; Al(s) -1.38 2.13 -0.02"}, "doubts": ["Some of these results are doubtful; see the notes after them."], "notes_on_the_results": {"doubts": ["It has a moment in r²SCAN+rVV10 that differs from rev-vdW-DF2's by over 2 μB, so that energy may include the slab's own magnetism."]}, "run_times": ["a search for a fragment's poses with the learned potential PET-MAD (103 atoms): 697 s on 16 vCPUs (AMD EPYC).", "relaxations with a learned potential, and not DFT (103 atoms): 32 s on one shared H100.", "rev-vdW-DF2 relaxation of a slab, 6 runs (84 to 103 atoms): 22 to 326 s each on 16 vCPUs (AMD EPYC, Intel Xeon).", "rev-vdW-DF2 single point on a slab, with a search for lower electronic states, 2 runs (84 atoms): 16 to 228 s each on 16 vCPUs (AMD EPYC).", "r²SCAN+rVV10 single point on a slab, with a search for lower electronic states (84 atoms): 87 s on 16 vCPUs (AMD EPYC).", "optB88-vdW single point on a slab, with a search for lower electronic states (84 atoms): 23 s on 16 vCPUs (AMD EPYC).", "RPBE single point on a slab, with a search for lower electronic states (84 atoms): 21 s on 16 vCPUs (AMD EPYC).", "rev-vdW-DF2 single point on a slab, with a search for lower electronic states (103 atoms): 119 s on 32 vCPUs (AMD EPYC).", "rev-vdW-DF2 force constants of an adsorbate by finite differences in the DFT code, 4 runs (103 atoms): 505 to 1,745 s each on 16 vCPUs (AMD EPYC, Intel Xeon).", "r²SCAN+rVV10 single point on a slab, with a search for lower electronic states (103 atoms): 579 s on 32 vCPUs (AMD EPYC).", "optB88-vdW single point on a slab, with a search for lower electronic states (103 atoms): 776 s on 32 vCPUs (Intel Xeon).", "RPBE single point on a slab, with a search for lower electronic states (103 atoms): 204 s on 32 vCPUs (Intel Xeon)."]}